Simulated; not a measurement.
{"formula": "Cs2Cr2USe6", "space_group": "C2/m", "property": "lattice thermal conductivity", "of": {"temperature_K": 300}, "method": {"name": "the phonons' Boltzmann equation with three-phonon, four-phonon and isotope scattering but none by spins, and wave-like tunnelling between branches, on forces from r²SCAN+rVV10", "program": "The DFT code, phono3py 4.13 and FourPhonon 1.3, with our own scripts for the force constants", "known_error": "In our test of r²SCAN near 300 K on 44 crystals that are bonded in three dimensions, it lay typically 13% above single crystals' measured values and 50% above polycrystals', and one in ten was off by a factor of 2. None of those was a metal or a magnet, or held hydrogen."}, "notes": ["The crystal is taken as perfectly ordered, and any mixing of its elements on one kind of site, as in a solid solution, would usually lower the conductivity, and greatly if their masses differ widely.", "The conductivity is a mean over directions, for the perfect lattice as it is at 0 K, whether or not that survives to this temperature.", "The forces are those of the antiferromagnetic state that was calculated, at 0 K. Heat that the spins carry is left out, and so is their scattering of phonons. That scattering would lower the lattice's part, above all where the spins are disordered. In our test at 300 K, MnF₂, MnO and MnTe, and NiO and Fe₂O₃ with a U, came out at 0.7 to 1.4 times their measured conductivities, but Cr₂O₃ at 3.4 times.", "The strongest bonds set the cubic forces' share, which says little of a loosely held atom.", "The carriers' medians are weighted by the heat that each mode carries, and that of the free path needn't be the product of the other two. These medians follow whichever modes still carry the heat, so more scattering can raise them.", "Branches are counted from the lowest at each wavevector.", "The phonons' mesh has 770 wavevectors, and a listed mode's share of the heat is that of all its equivalent wavevectors together. The modes nearest Γ also stand for the longer waves that the mesh misses, so their shares, and those of the lowest frequencies, depend on the mesh.", "Tunnelling between branches is in the conductivity, and is left out of the shares of the heat and of the medians.", "An element's sites are numbered in the order in which the structure lists them.", "The heat capacity and the diffusivity too are the vibrations' alone.", "Wavevectors q are in the reciprocal axes of the conventional cell. After ≡ comes the shortest equivalent one.", "The vibrations are calculated without spin–orbit coupling, which can shift them with such heavy atoms.", "The remaining notes are on the crystal's structure and ground state.", "A partly filled 5f shell has several states in r²SCAN, and a calculation can end in one that is up to 0.1 eV per atom above the lowest, with another gap and another ranking of the magnetic orders.", "The ground state's moments on uranium are the spins alone, without the orbital moments that spin–orbit coupling brings. The real moments on uranium, and their order, may be quite different, or they may vanish.", "r²SCAN puts the filled 5f levels of uranium too high and the empty ones too low, so the real gap may be much wider than r²SCAN's.", "The ground state's band edges weren't searched for again with spin–orbit coupling, so its gap with that may be too wide. The ground state's two gaps alone don't show whether spin–orbit coupling has inverted the bands.", "With spin–orbit coupling a gap in r²SCAN+rVV10 is usually too narrow, unless the bands are inverted, so it needn't be nearer the real one than the gap without.", "r²SCAN+rVV10 can choose the wrong magnetic order, or give one to a crystal that really has none."], "caution": "Some of these results are doubtful; see the notes after them.", "structure": {"cell": {"a": 6.642, "b": 11.573, "c": 8.699, "beta": 103.66}, "sites": [["Cs", "4g", 0, 0.1626, 0], ["Cr", "4h", 0, 0.3338, 0.5], ["U", "2c", 0, 0, 0.5], ["Se", "4i", 0.3106, 0, 0.3236], ["Se", "8j", 0.2339, 0.1793, 0.6721]], "relaxed_in": "r²SCAN+rVV10", "starting_structure": "a calculated one from the Alexandria database"}, "values": {"conductivity_W_per_m_K": 1.4, "conductivity_by_axis_W_per_m_K": {"a": 1.7, "b": 1.5, "c": 0.9}, "principal_conductivities_W_per_m_K": [0.87, 1.5, 1.7], "isotopically_pure_conductivity_W_per_m_K": 1.4, "conductivity_in_100_nm_grains_W_per_m_K": 1.0, "conductivity_by_axis_within_one_100_nm_grain_W_per_m_K": {"a": 1.3, "b": 1.2, "c": 0.65}, "frequency_below_which_heat_is_carried_in_100_nm_grains_cm-1": {"50%": 39, "90%": 114}, "percent_of_heat_by_the_lowest_three_branches_in_100_nm_grains": 61, "lattice_thermal_diffusivity_mm2_per_s": 1.0, "isochoric_heat_capacity_MJ_per_m3_K": 1.35, "heat_carriers": {"median_free_path_nm": 18, "median_speed_km_per_s": 1.7, "median_lifetime_ps": 10, "percent_of_heat_capacity_that_carries_half_the_heat": 1.1}, "frequency_below_which_heat_is_carried_cm-1": {"50%": 30, "90%": 102}, "percent_of_heat_by_frequency_cm-1": {"0 to 20": 29, "20 to 40": 34, "40 to 60": 16, "60 to 80": 6, "80 to 100": 5, "100 to 120": 4, "120 to 140": 2, "over 140": 5}, "percent_of_heat_by_branch": {"1": 21, "2": 24, "3": 25, "4": 4, "5": 4, "6": 2, "7 to 33": 20}, "modes_that_carry_the_most_heat": [{"branch": 3, "at": "q = (1/11, 0, 0)", "equivalent_wavevectors": 2, "frequency_cm-1": 16, "speed_km_per_s": 3.4, "lifetime_ps": 110, "percent_of_heat": 4.8}, {"branch": 3, "at": "q = (0, 1/5, 0)", "equivalent_wavevectors": 2, "frequency_cm-1": 21, "speed_km_per_s": 3.5, "lifetime_ps": 48, "percent_of_heat": 3.1}, {"branch": 2, "at": "q = (1/11, 1/5, 0)", "equivalent_wavevectors": 4, "frequency_cm-1": 14, "speed_km_per_s": 2.3, "lifetime_ps": 44, "percent_of_heat": 1.9}, {"branch": 3, "at": "q = (1/11, 1/5, 0)", "equivalent_wavevectors": 4, "frequency_cm-1": 27, "speed_km_per_s": 3.4, "lifetime_ps": 18, "percent_of_heat": 1.7}, {"branch": 3, "at": "q = (0, 0, 1/7)", "equivalent_wavevectors": 2, "frequency_cm-1": 19, "speed_km_per_s": 3.3, "lifetime_ps": 30, "percent_of_heat": 1.6}, {"branch": 2, "at": "q = (1/11, 0, −1/7)", "equivalent_wavevectors": 2, "frequency_cm-1": 13, "speed_km_per_s": 2.1, "lifetime_ps": 81, "percent_of_heat": 1.6}, {"branch": 1, "at": "q = (0, 1/5, 1/7)", "equivalent_wavevectors": 4, "frequency_cm-1": 13, "speed_km_per_s": 2.1, "lifetime_ps": 42, "percent_of_heat": 1.6}, {"branch": 3, "at": "q = (0, 1/5, 1/7)", "equivalent_wavevectors": 4, "frequency_cm-1": 26, "speed_km_per_s": 3.3, "lifetime_ps": 14, "percent_of_heat": 1.3}], "heat_capacity_weighted_anharmonic_linewidth_percent_of_frequency": 1.8, "cubic_forces_at_classical_thermal_displacements_percent_of_harmonic": 19, "four_phonon_percent_of_heat_carrying_phonons_scattering": 7, "tunnelling_percent_of_conductivity": 8}, "ground_state": {"method": "r²SCAN+rVV10", "program": "dft", "energy_above_hull_meV_per_atom": 19, "magnetic_order": "antiferromagnetic"}, "notes_on_the_results": {"notes": ["The force constants were fitted to the forces in 64 randomly displaced supercells, with Born charges found by perturbation theory with PBEsol+U, on the crystal as relaxed in that, with a U of 2.8 eV on Cr and 4 eV on uranium.", "The direction of the lowest principal value lies 3° from the normal to a and b.", "The conductivity would be 8% higher without four-phonon scattering, and unchanged in the relaxation-time approximation.", "Our own correction for the longest sound waves, which phono3py's mesh samples poorly, gives 11% of the conductivity.", "The grains' walls are taken to scatter every phonon. The conductivity in grains includes 0.11 W/(m K) of tunnelling, which was calculated again with the walls' scattering added to the modes' widths. The values by axis within one grain include tunnelling.", "Tunnelling isn't calculated again for the mean values without four-phonon scattering and with one isotope of each element, but is held at 0.11 W/(m K).", "By the fitted force constants, the lowest optical mode at Γ is 45 cm⁻¹, moving the atoms mostly along b, with 73% of its kinetic energy on Cs and 18% on Se (14% on Se2); and the lowest mode of the waves that double the cell, at the zone-boundary point q = (1, 0, 0) ≡ (0, 1, 0), is 19 cm⁻¹, with 75% of its kinetic energy on Cs and 21% on Se (20% on Se2). Under 40 cm⁻¹ the fit can be off by tens of cm⁻¹, and can hide a weak instability. A mode can be low because its atoms are heavy, so these shares needn't show which atom is held most loosely.", "The fitted force constants give no imaginary phonon.", "Its stability wasn't tested further by a spectrum from frozen waves."]}, "run_times": {"this_property": ["Drawing of randomly displaced supercells: 1 s on 4 vCPUs (AMD EPYC).", "r²SCAN+rVV10 single point, 68 runs (spin-polarised): from 1.7 min (66 atoms, 3 k-points) to 23 min (110 atoms, 3 k-points) on 16 vCPUs (Intel Xeon), summing to 8.8 h.", "PBEsol+U single point, with its SCF unconverged (22 atoms, 16 k-points, spin-polarised): 8.9 min on 4 vCPUs (Intel Xeon).", "PBEsol+U single point, 2 runs (22 atoms, spin-polarised): 3.3 min (16 k-points) and 7.1 min (96 k-points) on 16 vCPUs (Intel Xeon).", "PBEsol+U single point, 3 runs (22 atoms, spin-polarised): from 87 s (12 k-points, light settings) to 3.0 min (16 k-points) on 4 vCPUs (Intel Xeon), summing to 6.0 min.", "PBEsol+U search for the lowest filling of the orbitals, 2 runs (22 atoms, 9 k-points, spin-polarised, light settings): 2.7 to 18 min each on 4 vCPUs (Intel Xeon).", "PBEsol+U relaxation, 3 runs (22 atoms, spin-polarised): from 10 min (40 k-points, 5 steps) to 18 min (30 k-points, 6 steps) on 16 vCPUs (Intel Xeon), summing to 40 min.", "PBEsol+U single point with band energies, 3 runs (22 atoms, 72 k-points, spin-polarised): from 3.3 min (bands at 51 k-points) to 8.9 min (bands at 131 k-points) on 16 vCPUs (Intel Xeon), summing to 17 min.", "PBEsol+U DFPT permittivity and Born charges with their ground state (22 atoms, 40 k-points, spin-polarised): 24 min on 32 vCPUs (Intel Xeon).", "phono3py and FourPhonon, phonon Boltzmann transport with three-phonon scattering and randomly sampled four-phonon processes, after a fit of force constants to given forces (11 atoms, 770 three-phonon q-points): 5.5 min on 16 vCPUs (Intel Xeon).", "Together these used 175 vCPU-hours."]}}